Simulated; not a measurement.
{"formula": "Co2TiGa", "space_group": "Fm-3m", "property": "relaxed structure and ground state", "method": {"name": "vdW-DF2", "program": "VASP 6.6.1", "in_general": "The crystal is relaxed with density functional theory in VASP, a plane-wave PAW code, using vdW-DF2, a nonlocal van der Waals functional, with spin. DFT starts from a learned potential's guess (PET-MAD or PET-OMat) where that lies near the starting structure, and from the starting structure too where the guess goes far. A few collinear magnetic orders are tried wherever a moment survives, and the relaxation keeps the starting symmetry unless such an order lowers it. All this is at 0 K, for perfectly ordered crystals, without zero-point energy, spin–orbit coupling or a Hubbard U. VASP gives the energies, forces and stresses, and our own optimiser moves the atoms and the cell, with the stress corrected for the finite cutoff.", "caveats": ["This functional's exchange is a GGA's, which makes a magnetic insulator's gap far too narrow, or closes it. In our test rev-vdW-DF2 gave NiCl₂ 1.0 eV, where HSE06 gave 4.2."]}, "notes": ["This functional's exchange is a GGA's, which makes a magnetic insulator's gap far too narrow, or closes it. In our test rev-vdW-DF2 gave NiCl₂ 1.0 eV, where HSE06 gave 4.2."], "values": {"volume_Å3_per_atom": 13.22, "density_g_per_cm3": 7.4, "formation_energy_eV_per_atom": -0.4, "band_gap_eV": 0.0, "magnetic_order": "ferromagnetic", "net_spin_moment_μB_per_formula_unit": 1.01, "largest_atomic_spin_moment_μB": 0.65}, "structure": {"cell": {"a": 5.958}, "sites": [["Co", "8c", 0.25, 0.25, 0.25], ["Ti", "4a", 0, 0, 0], ["Ga", "4b", 0.5, 0.5, 0.5]], "relaxed_in": "vdW-DF2", "starting_structure": "a measured one from the Crystallography Open Database", "before_relaxation": {"space_group": "Fm-3m", "cell": {"a": 5.848}, "sites": [["Co", "8c", 0.25, 0.25, 0.25], ["Ti", "4a", 0, 0, 0], ["Ga", "4b", 0.5, 0.5, 0.5]]}}, "measured": ["Measured at an unlisted temperature: a = 5.848 Å (Ooiwa, Journal of the Physical Society of Japan 54, 1581, 1985; COD 1525031). The relaxed volume is 5.8% larger."], "notes_on_the_results": {"notes": ["Relaxed Co₂TiGa: space group Fm-3m, 4 atoms in the primitive cell, 13.22 Å³ per atom, 7.40 g/cm³", "Neighbours: Co has 4 Ga at 2.58 Å, 4 Ti at 2.58 Å and 6 Co at 2.98 Å. Ti has 8 Co at 2.58 Å and 6 Ga at 2.98 Å. Ga has 8 Co at 2.58 Å and 6 Ti at 2.98 Å.", "Formation energy: −0.400 eV per atom, from ferromagnetic hcp Co (space group P6_3/mmc), hcp Ti (space group P6_3/mmc) and α-Ga (space group Cmce).", "Magnetism: ferromagnetic, with a net moment of 1.01 μB per formula unit (μ₀M = 0.222 T). The moments within atomic spheres, whose radii are about 0.4 of each atom's shortest bond and so grow with it, are Co 0.65, Ti −0.15 μB.", "This is the lowest state found from eight collinear starts. On the structure relaxed from parallel spins, rougher runs with fewer k-points give the states these energies in meV per Co, by the share of Co–Co pairs that are opposed: parallel, 0; 1/3 at 2.98 Å, +5.4; 1/6 at 2.98 Å, +14.0; 2/3 at 2.98 Å (0.5 μB on Co), +35. With each relaxed and with the full k-points, the best other state lies 5.2 meV per Co higher. The list leaves out the state without moments, which lies at +50.", "Band gap (vdW-DF2): none, so it is a metal. The density of states at the Fermi level, averaged over about 0.1 eV, is 0.39 per eV per atom. Its spin polarisation is 93%, in favour of the majority spin. It isn't a half-metal: the minority spin has a gap of 0.19 eV, but the Fermi level lies 0.07 eV below it."]}, "run_times": {"this_calculation": ["VASP, vdW-DF2 single point, 10 runs: from 20 s (4 atoms, 432 k-points, light settings) to 7.2 min (8 atoms, 1,728 k-points, spin-polarised) on 16 vCPUs, summing to 19 min.", "VASP, vdW-DF2 single point, 2 runs (16 atoms, spin-polarised): 3.0 min (128 k-points, light settings) and 9.7 min (864 k-points) on 32 vCPUs.", "The learned potential PET-OMat, finite-difference Hessian to precondition DFT's relaxation, 7 runs: from 8 s (4 atoms) to 10 s (16 atoms) on 4 vCPUs (AMD EPYC), summing to 63 s.", "VASP, vdW-DF2 relaxation, 5 runs (spin-polarised): from 2.3 min (4 atoms, 7×7×7 k-mesh, 3 steps) to 15 min (8 atoms, 1,728 k-points, 3 steps) on 16 vCPUs, summing to 39 min.", "VASP, vdW-DF2 relaxation, 2 runs (16 atoms, spin-polarised): 17 min (100 k-points, 5 steps) and 33 min (864 k-points, 3 steps) on 32 vCPUs.", "VASP, vdW-DF2 single point with band energies (4 atoms, 3,456 k-points, bands at 91 k-points, spin-polarised): 96 s on 16 vCPUs (AMD EPYC).", "Together these used 49 vCPU-hours."]}}